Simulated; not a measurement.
{"formula": "Ag4SiO4", "space_group": "P4_2/n", "property": "lattice thermal conductivity", "of": {"temperature_K": 300}, "method": {"name": "the phonons' Boltzmann equation with three-phonon, four-phonon and isotope scattering, and wave-like tunnelling between branches, on forces from r²SCAN", "program": "The DFT code, and phono3py 4.13, with our own scripts for the force constants, the four-phonon rates and the isotopes' scattering", "known_error": "In our test of r²SCAN near 300 K on 7 crystals with such strongly damped phonons, it was typically a factor of 1.4 from the measured value, and mostly too low. Our first tests had four-phonon rates from the quartic constants alone. With this record's method, on r²SCAN's or r²SCAN+rVV10's forces from the DFT code, 68 crystals' conductivities near 300 K lay a median of 12% above their measured values, and missed them by a factor of 1.3 on average. Most of those have no molecular ion."}, "notes": ["The conductivity is a mean over directions, for the perfect lattice as it is at 0 K, whether or not that survives to this temperature.", "The force constants were fitted to the forces in 78 randomly displaced supercells, with Born charges found by perturbation theory with r²SCAN.", "The strongest bonds set the cubic forces' share, which says little of a loosely held atom.", "The carriers' medians are weighted by the heat that each mode carries, and that of the free path needn't be the product of the other two. These medians follow whichever modes still carry the heat, so more scattering can raise them.", "Branches are counted from the lowest at each wavevector.", "The phonons' mesh has 441 wavevectors, and a listed mode's share of the heat is that of all its equivalent wavevectors together. The modes nearest Γ also stand for the longer waves that the mesh misses, so their shares, and those of the lowest frequencies, depend on the mesh. The four-phonon rates are sampled at random, so the lifetime and share of a mode that is scattered mostly that way can be far off.", "Tunnelling between branches is in the conductivity, and is left out of the shares of the heat and of the medians.", "The grains' walls are taken to scatter every phonon. The values by axis within one grain have the bulk crystal's tunnelling.", "Wavevectors q are in the reciprocal axes of the conventional cell.", "The remaining notes are on the crystal's structure and ground state.", "r²SCAN puts Cu's and Ag's filled d levels too high, so such a compound's gap is typically 0.8 to 1.5 eV too narrow, and can close."], "caution": "Some of these results are doubtful; see the notes after them.", "values": {"conductivity_W_per_m_K": 1.0, "conductivity_by_axis_W_per_m_K": {"a": 1.1, "b": 1.1, "c": 0.8}, "isotopically_pure_conductivity_W_per_m_K": 1.0, "conductivity_in_100_nm_grains_W_per_m_K": 0.94, "conductivity_by_axis_within_one_100_nm_grain_W_per_m_K": {"a": 1.1, "b": 1.1, "c": 0.74}, "frequency_below_which_heat_is_carried_in_100_nm_grains_cm-1": {"50%": 51, "90%": 258}, "percent_of_heat_by_the_lowest_three_branches_in_100_nm_grains": 48, "lattice_thermal_diffusivity_mm2_per_s": 0.45, "isochoric_heat_capacity_MJ_per_m3_K": 2.25, "heat_carriers": {"median_free_path_nm": 2.9, "median_speed_km_per_s": 1.4, "median_lifetime_ps": 2.7, "percent_of_heat_capacity_that_carries_half_the_heat": 3.1}, "frequency_below_which_heat_is_carried_cm-1": {"50%": 41, "90%": 252}, "percent_of_heat_by_frequency_cm-1": {"0 to 50": 54, "50 to 100": 11, "100 to 150": 14, "150 to 200": 1, "200 to 250": 9, "250 to 300": 4, "300 to 350": 1, "350 to 400": 0, "over 400": 5}, "percent_of_heat_by_branch": {"1": 21, "2": 19, "3": 12, "4": 1, "5": 1, "6": 1, "7 to 54": 44}, "modes_that_carry_the_most_heat": [{"branch": 3, "at": "q = (1/7, 0, 0)", "equivalent_wavevectors": 4, "frequency_cm-1": 24, "speed_km_per_s": 3.5, "lifetime_ps": 9.5, "percent_of_heat": 3.8}, {"branch": 2, "at": "q = (1/7, 0, 0)", "equivalent_wavevectors": 4, "frequency_cm-1": 12, "speed_km_per_s": 1.9, "lifetime_ps": 28, "percent_of_heat": 3.2}, {"branch": 2, "at": "q = (1/7, 0, 1/9)", "equivalent_wavevectors": 8, "frequency_cm-1": 17, "speed_km_per_s": 1.6, "lifetime_ps": 15, "percent_of_heat": 2.5}, {"branch": 1, "at": "q = (1/7, 0, 0)", "equivalent_wavevectors": 4, "frequency_cm-1": 10, "speed_km_per_s": 1.6, "lifetime_ps": 27, "percent_of_heat": 2.3}, {"branch": 1, "at": "q = (1/7, 0, 1/9)", "equivalent_wavevectors": 8, "frequency_cm-1": 12, "speed_km_per_s": 1.2, "lifetime_ps": 26, "percent_of_heat": 2.3}, {"branch": 3, "at": "q = (1/7, 0, 1/9)", "equivalent_wavevectors": 8, "frequency_cm-1": 34, "speed_km_per_s": 2.7, "lifetime_ps": 4.4, "percent_of_heat": 2.1}, {"branch": 2, "at": "q = (1/7, 1/7, 1/9)", "equivalent_wavevectors": 8, "frequency_cm-1": 17, "speed_km_per_s": 1.5, "lifetime_ps": 16, "percent_of_heat": 2.0}, {"branch": 3, "at": "q = (1/7, 1/7, 0)", "equivalent_wavevectors": 4, "frequency_cm-1": 35, "speed_km_per_s": 3.2, "lifetime_ps": 4.9, "percent_of_heat": 1.5}], "heat_capacity_weighted_anharmonic_linewidth_percent_of_frequency": 4.4, "that_linewidth_without_four_phonon_scattering_percent": 2.7, "cubic_forces_at_classical_thermal_displacements_percent_of_harmonic": 19, "four_phonon_percent_of_heat_carrying_phonons_scattering": 23, "tunnelling_percent_of_conductivity": 27}, "structure": {"origin_choice": 2, "cell": {"a": 7.415, "c": 4.758}, "sites": [["Ag", "8g", 0.0733, 0.6389, 0.208], ["Si", "2a", 0.25, 0.25, 0.25], ["O", "8g", 0.0794, 0.1871, 0.0549]], "relaxed_in": "r²SCAN", "starting_structure": "a measured one from the Crystallography Open Database"}, "ground_state": {"method": "r²SCAN", "program": "dft", "energy_above_hull_meV_per_atom": 0, "magnetic_order": "none"}, "notes_on_the_results": {"notes": ["The isotopes' scattering is by Tamura's formula, with each atom's density of modes from our own sum over 18,518 wavevectors, in place of phono3py's widths.", "The four-phonon rates are our own sum of the golden rule. Beside the quartic constants, their amplitude has the cubic ones in second order, which cancel much of the quartic term where stiff bonds swing. Here four-phonon scattering still gives much of the mean linewidth. Small errors in the fitted constants can spoil that cancellation, so the linewidth may be too high, and the conductivity too low.", "Resonances, which the three-phonon rates already count, are subtracted from the four-phonon ones, and a rate that then falls below zero is set to zero.", "The conductivity would be 31% higher without four-phonon scattering, and unchanged in the relaxation-time approximation.", "Our own correction for the longest sound waves, which phono3py's mesh samples poorly, gives 7% of the conductivity.", "Tunnelling isn't calculated again for the mean values without four-phonon scattering, with one isotope of each element and in grains, but is held at 0.28 W/(m K).", "By the fitted force constants, the lowest optical mode at Γ is 46 cm⁻¹, with 100% of its kinetic energy on Ag; and the lowest mode of the waves that double the cell, at X, is 32 cm⁻¹, with 81% of its kinetic energy on Ag and 14% on O. Under 40 cm⁻¹ the fit can be off by tens of cm⁻¹, and can hide a weak instability.", "At 300 K its phonons are strongly damped. Heat then also shifts their frequencies, which is left out, and can change the value by a third or more.", "A separate calculation of its harmonic spectrum, by frozen waves, found no imaginary mode at its own wavevectors."]}, "run_times": {"this_property": ["Drawing of randomly displaced supercells: 2 s on 4 vCPUs (AMD EPYC).", "r²SCAN single point, 82 runs: from 12 s (54 atoms, 2×2×2 k-mesh) to 1.7 min (90 atoms, 2×2×2 k-mesh) on 16 vCPUs (AMD EPYC), summing to 38 min.", "r²SCAN DFPT permittivity and Born charges with their ground state (18 atoms, 90 k-points, further k-points of its own for the field's response): 2.4 min on 4 vCPUs (Intel Xeon 6975P-C).", "phono3py and our own script, phonon Boltzmann transport with three-phonon scattering and randomly sampled four-phonon processes, after a fit of force constants to given forces (18 atoms, 441 three-phonon q-points): 12 min on 16 vCPUs (AMD EPYC).", "Together these used 13 vCPU-hours."]}}